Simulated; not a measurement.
{"formula": "ScZnAl", "space_group": "P6_3/mmc", "property": "orbital make-up of the electronic states", "method": {"name": "r²SCAN, with Löwdin's projections of the states", "program": "our DFT code", "known_error": "In our tests on 61 crystals, our DFT code and VASP agreed within 0.05 eV on a centre and 1 point on a share nine times in ten, but another choice of orbitals often changes a share by 10 to 60% of itself, and typically moves a centre by 0.1 eV, or by 0.3 for an early metal's d and 0.7 for a metal's p."}, "notes": ["Our DFT code projects the states on free atoms' orbitals, made orthogonal by Löwdin's method, and our own script averages over energy, so counts and shares are approximate.", "A shell's centre is the mean energy of the middle 80% of its filled states, over all its element's atoms, and its marks are the means around their 10% and 90% points. Its count includes its share of the bonds, so a formally empty shell has one too.", "In our tests against measurement (in arXiv:1505.05245 and arXiv:2007.11150), r²SCAN put the d states of Zn and Cd 1.6 to 3.2 eV too high.", "Energies are from the Fermi level, and states are counted down to −17 eV. A shell may have gaps between its marks, so its centre is a mean and needn't be a level. Weight in a distant band can pull a mark far out, and the centre too.", "Densities of states are of both spins, and are converged to about 5%, except beside narrow peaks and in dips. Those at the Fermi level are averaged over about 0.1 eV, so beside a steep edge they take in its tail.", "The rest of the states lies in shells that aren't named, such as most elements' outer s, or in no orbital, as between the atoms. Most metals' empty p shells aren't projected on, so their neighbours' counts and shares take in part of that weight.", "The d shell of Sc is wide enough to take in part of the neighbours' states, so its weight in the filled states and at the Fermi level can be too high."], "caution": "The crystal's structure or ground state is in some doubt; see the notes after the results.", "structure": {"cell": {"a": 4.366, "c": 6.418}, "sites": [["Sc", "2a", 0, 0, 0], ["Zn", "2c", "1/3", "2/3", 0.25], ["Al", "2d", "1/3", "2/3", 0.75]], "relaxed_in": "r²SCAN", "starting_structure": "a calculated one from the Alexandria database"}, "values": {"filled_shells": {"Sc 3d": {"electrons_per_atom": 2.1, "centre_eV": -1.66, "lower_mark_eV": -5.2, "upper_mark_eV": -0.2}, "Zn 3d": {"electrons_per_atom": 9.9, "centre_eV": -7.49, "lower_mark_eV": -7.7, "upper_mark_eV": -7.3}, "Al 3p": {"electrons_per_atom": 3.0, "centre_eV": -2.56, "lower_mark_eV": -6.4, "upper_mark_eV": -0.7}}, "states_at_the_fermi_level_per_eV_per_atom": 0.56, "mean_states_per_eV_per_atom_in_ranges_from_the_fermi_level": {"−1.5 to 0 eV": 0.54, "−0.3 to 0 eV": 0.54, "0 to 0.3 eV": 0.51, "0 to 1.5 eV": 0.41}, "shares_at_the_fermi_level_percent": {"Sc 3d": 63, "Al 3p": 22, "Zn 3d": 1, "the rest": 14}, "states_at_the_fermi_level_per_eV_per_atom_of_its_element": {"Sc 3d": 1.07, "Zn 3d": 0.022, "Al 3p": 0.37}}, "ground_state": {"method": "r²SCAN", "program": "our DFT code", "energy_above_hull_meV_per_atom": 16, "magnetic_order": "ferromagnetic", "kind_of_order_is_decided_in_this_method": false}, "notes_on_the_results": {"notes": ["Within 1.5 eV of the Fermi level the density of states, per eV and atom and averaged over about 0.1 eV, is highest (0.80) at −1.45 eV. It stays above half of that from −2.18 to +0.72 eV, which reaches beyond those 1.5 eV. Within 1.5 eV of the Fermi level it is lowest (0.31) at +1.00 eV.", "The remaining notes are on the crystal's structure and ground state.", "The crystal lies 16 meV per atom above another structure of this formula, one from our own calculations in space group P6_3mc.", "The magnetic order is undecided, since the lowest states are too close to rank with confidence. DFT often gives a metal weak moments that the real one lacks, so this one's may not be real."]}, "run_times": {"this_property": ["Our DFT code, r²SCAN single point with density of states, 3 runs (6 atoms, 2,890-point k-mesh for the density of states, spin-polarised): from 14 s (486 k-points) to 26 s (1,764 k-points) on 16 vCPUs (AMD EPYC), summing to 61 s."]}}